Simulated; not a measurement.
{"formula": "ScFeGe", "space_group": "P4/nmm", "property": "Bader charges", "method": {"name": "r²SCAN, with Bader's analysis of the density", "program": "our DFT code", "known_error": "In our tests on over 100 crystals, our DFT code's and VASP's mean charges of an element differed by 0.01 e in the median, and by about 0.3 e at most, in perchlorates, where our DFT code's match a calculation with all the electrons."}, "notes": ["A Bader charge is not an oxidation state: in a salt it's usually smaller, and in an alloy it also counts how the atoms share the space.", "Our own script averages the atoms' charges, and gives any maximum of the density on a bond between two like atoms of a non-metal or metalloid to those atoms.", "Electrons between the atoms, as in an electride, count as an atom's unless the density has a maximum there.", "The remaining notes are on the crystal's structure and ground state.", "r²SCAN puts the magnetic metals Cr, Fe and Co too low in energy beside many of their compounds, so one that has been made can seem unstable, most of all where that element is among its competing phases.", "r²SCAN can give a metal moments that are too large, or that the real one lacks, and can choose the wrong order."], "caution": "The crystal's structure or ground state is in some doubt; see the notes after the results.", "values": {"mean_charges_e": {"Sc": 1.52, "Fe": 0.05, "Ge": -1.57}, "mean_basin_volumes_Å3": {"Sc": 11.6, "Fe": 13.7, "Ge": 24.6}}, "structure": {"origin_choice": 2, "cell": {"a": 3.808, "c": 6.876}, "sites": [["Sc", "2c", 0.25, 0.25, 0.3349], ["Fe", "2a", 0.75, 0.25, 0], ["Ge", "2c", 0.25, 0.25, 0.7507]], "relaxed_in": "r²SCAN", "starting_structure": "a calculated one from the Alexandria database"}, "ground_state": {"method": "r²SCAN", "program": "our DFT code", "energy_above_hull_meV_per_atom": 4, "magnetic_order": "antiferromagnetic", "kind_of_order_is_decided_in_this_method": false}, "notes_on_the_results": {"notes": ["The remaining notes are on the crystal's structure and ground state.", "The magnetic order is undecided, since the lowest states are too close to rank with confidence."]}, "run_times": {"this_property": ["Our DFT code, r²SCAN single point with Bader charges (24 atoms, 242 k-points, spin-polarised): 2.5 min on 16 vCPUs (Intel Xeon)."]}}